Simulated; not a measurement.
{"material": "amorphous In₅₉Ge₂₂W₁₉ oxide", "family": "amorphous oxide semiconductors", "design": {"base": "In", "second": "W", "second_percent": 19, "third": "Ge", "third_percent": 22, "fourth": null, "fourth_percent": 0}, "nominal_atomic_percent": {"Ge": 7.6, "In": 20.38, "O": 65.46, "W": 6.56}, "method": "The learned potential PET-MAD-S 1.6 cooled 6 melts of about 98 atoms (starting temperature 3000 to 4000 K) at 65 to 89 K/ps, with its pressure corrected to DFT's, to 45% of their starting temperature, and then to 300 K in a few ps. r²SCAN+rVV10 then relaxed each glass's atoms and volume at 0 K. Springs kept the hot anions from pairing. So fast a quench leaves more disorder than a real glass has, and the composition may really crystallise or unmix. VASP then calculated the cells in r²SCAN+rVV10 at one k-point, without spin. A cell counts as relaxed if no force is over 0.15 eV/Å. A learned potential proposes how the ions follow a strain or a field, and directions in which it slides are pinned. That can leave one cell's modulus a fifth too high. The moduli are Voigt's averages, an upper bound. Neighbours are counted within 1.32 times the cation's usual distance to its three nearest anions, and their means are over the cations. The mean bond length averages each kind of bond's median. The formation energy is from the elements' crystals and molecules, whose runs had their own cutoff and k-meshes, with no correction. The electrons' responses are plain r²SCAN's. The spectrum is of independent electrons on a finer mesh, with the empty bands raised by HSE06's shift. Tauc's line is fitted where α is 30,000 to 200,000 per cm, and no gap is given where it ends well below the cells' lowest transitions. The index is at 633 nm, from ε∞ in a finite field, with that spectrum's dispersion.", "check_against_measurements": {"summary": "Against measurements on dense films and bulk glasses of oxides and oxynitrides, this method's mean error, and its root-mean-square error in a change, were: density 1% low and 5% (45 cases); Young's modulus 18% low and 21% (29 cases); index 1% high and 3% (34 cases); dielectric constant κ 3% low and 37% (76 cases); Tauc gap 13% low and 23% (31 cases, and 1 with no value). Over amorphous materials of all sorts, they were 1% high and 2% for 50 bond lengths, and 1% high and 13% for 53 coordination numbers. No formation energy or thermal conductivity was compared.", "properties": {"density": {"bar": "met", "least_change_taken_as_resolved": "12%"}, "Young's modulus": {"bar": "missed, with an error in a change of 21% (23% among films), against a bar of 11% and 64% for predicting no change", "least_change_taken_as_resolved": "26%"}, "refractive index": {"bar": "missed, with an error in a change of 4.1% among films, against a bar of 3.5% and 19% for predicting no change", "least_change_taken_as_resolved": "7%"}, "dielectric constant κ": {"bar": "missed, with an error in a change of 37% (45% among films), against a bar of 15% and 90% for predicting no change", "least_change_taken_as_resolved": "57%"}, "mean bond length": {"bar": "missed, with an error in a change of 2.7% among films, against a bar of 2% and 22% for predicting no change", "least_change_taken_as_resolved": "4%"}, "mean coordination number": {"bar": "missed, with an error in a change of 13% (15% among films), against a bar of 10% and 69% for predicting no change", "least_change_taken_as_resolved": "17%"}}}, "density_g_per_cm3": {"mean": 6.341, "standard_error": 0.088, "cells": 6}, "youngs_modulus_gpa": {"mean": 84.551, "standard_error": 5.227, "cells": 6}, "refractive_index": {"mean": 1.997, "standard_error": 0.011, "cells": 4}, "static_dielectric_constant": {"mean": 13.115, "standard_error": 0.424, "cells": 4}, "tauc_gap_ev": {"mean": 3.476, "standard_error": 0.101, "cells": 4}, "mean_coordination": {"mean": 5.299, "standard_error": 0.062, "cells": 6}, "mean_bond_length_angstrom": {"mean": 2.028, "standard_error": 0.004, "cells": 6}, "formation_energy_ev_per_atom": {"mean": -1.905, "standard_error": 0.009, "cells": 6}, "reuss_lower_bound_on_youngs_modulus_gpa": 76.494, "neighbours": {"Ge": {"O": {"number": 4.289, "median_distance_angstrom": 1.778}}, "In": {"O": {"number": 5.717, "median_distance_angstrom": 2.155}}, "O": {"Ge": {"number": 0.499, "median_distance_angstrom": 1.778}, "In": {"number": 1.773, "median_distance_angstrom": 2.155}, "W": {"number": 0.522, "median_distance_angstrom": 1.835}}, "W": {"O": {"number": 5.179, "median_distance_angstrom": 1.835}}}, "spectrum": {"note": "Near and below the gap it includes the defect states that so fast a quench leaves.", "photon_energy_ev": [2.5, 3.0, 3.5, 4.0, 4.5, 5.0, 5.5, 6.0, 6.5], "epsilon_2": [0.0, 0.002, 0.048, 0.293, 0.752, 1.436, 2.331, 3.053, 3.348]}, "notes_on_the_results": {"remarks": ["HSE06's highest filled and lowest empty levels at Γ, which may be a defect's, lie 3.37, 3.18, 3.30, 2.98 eV apart in the cells. It puts the six levels on each side of the gap 1.10 eV further apart, on average, than r²SCAN does.", "Tauc's line is fitted to the cells' mean r²SCAN spectrum of independent electrons, raised by that much, where α is 30,000 to 200,000 cm⁻¹. α first reaches 10,000 cm⁻¹ at 3.75 eV and 100,000 cm⁻¹ at 4.70 eV.", "The cells' own indices are 2.018, 1.970, 2.011, 1.986, and those cells' mean density is 6.324 g/cm³."]}, "run_times": ["melt and quench on the learned potential PET-MAD-S 1.6 (with VASP's single points, to correct its pressure), 6 runs (98 to 99 atoms): 2,543 to 3,236 s each on 16 vCPUs (AMD EPYC, Intel Xeon).", "r²SCAN+rVV10 relaxation in VASP, 6 runs (98 to 99 atoms): 1,520 to 6,391 s each on 16 vCPUs (AMD EPYC).", "r²SCAN response to a field in VASP, 4 runs (98 to 99 atoms): 2,272 to 3,803 s each on 16 vCPUs (AMD EPYC).", "r²SCAN+rVV10 force constants in VASP, 4 runs (98 to 99 atoms): 1,505 to 1,710 s each on 16 vCPUs (AMD EPYC).", "r²SCAN+rVV10 elastic constants in VASP, 6 runs (98 to 99 atoms): 2,605 to 4,091 s each on 16 vCPUs (AMD EPYC, Intel Xeon).", "HSE06 levels in VASP, 4 runs (98 to 99 atoms): 246 to 360 s each on 16 vCPUs (AMD EPYC).", "r²SCAN optical spectrum in VASP, 4 runs (98 to 99 atoms): 1,943 to 2,441 s each on 16 vCPUs (AMD EPYC)."]}